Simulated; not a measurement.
{"material": "amorphous Fe₇₀B₁₈P₇Ta₅", "nominal_atomic_percent": {"B": 18.0, "Fe": 70.0, "P": 7.0, "Ta": 5.0}, "how_its_cells_were_made": "The learned potential PET-OMat-S 1.0 cooled 4 melts of about 100 atoms (starting temperature 2400 to 2600 K) at 65 to 70 K/ps, with its pressure corrected to DFT's, to 45% of their starting temperature, and then to 300 K in a few ps. VASP, in r²SCAN at one k-point, with collinear spin from a ferromagnetic start, then relaxed each glass's atoms and volume at 0 K. So fast a quench leaves more disorder than a real glass has, and the composition may really crystallise or unmix.", "cell": "Number 3 of 4. One cell's values scatter about the glass's.", "atoms_in_the_cell": {"B": 18, "Fe": 70, "P": 7, "Ta": 5}, "structure": {"method": "A learned potential's quench, relaxed in r²SCAN by VASP.", "cubic_cell_side_angstrom": 10.297, "positions_angstrom": {"B": [[8.6, 0.87, 1.35], [7.36, 2.99, 6.27], [3.78, 2.55, 5.77], [8.03, 9.86, 8.44], [6.32, 7.37, 0.82], [4.85, 3.71, 0.17], [4.63, 0.35, 9.41], [1.28, 4.5, 9.96], [8.63, 6.17, 6.56], [8.34, 6.69, 8.26], [4.45, 2.96, 7.42], [0.95, 9.42, 8.88], [6.15, 0.56, 4.43], [6.29, 3.46, 7.6], [1.03, 7.64, 9.33], [7.43, 4.28, 2.93], [7.79, 4.45, 1.21], [5.77, 7.78, 7.55]], "Fe": [[1.25, 1.21, 8.2], [0.83, 3.75, 8.04], [9.41, 2.33, 6.16], [0.07, 4.8, 5.98], [6.97, 8.16, 9.2], [7.3, 9.03, 4.08], [5.08, 9.14, 0.53], [8.01, 6.26, 0.01], [0.89, 5.93, 4.03], [7.6, 0.39, 6.0], [7.17, 2.57, 4.23], [5.66, 1.68, 6.22], [8.92, 6.98, 4.5], [5.29, 4.25, 5.86], [6.02, 10.03, 7.99], [5.5, 4.82, 3.56], [3.5, 0.54, 4.95], [2.93, 4.25, 6.81], [2.6, 0.06, 9.95], [4.7, 4.65, 8.57], [2.35, 5.8, 8.73], [4.99, 6.79, 9.54], [3.81, 6.41, 4.65], [8.01, 4.68, 5.03], [4.17, 6.57, 7.0], [2.81, 4.04, 4.47], [6.73, 0.81, 2.34], [6.48, 6.63, 5.5], [3.87, 3.41, 1.98], [1.68, 2.27, 6.05], [3.26, 5.36, 0.47], [0.18, 8.84, 3.4], [4.06, 8.81, 8.42], [4.84, 2.2, 3.8], [9.63, 0.29, 9.86], [10.28, 6.03, 8.3], [0.03, 3.03, 4.12], [6.83, 0.41, 10.19], [2.04, 7.89, 7.66], [4.38, 7.32, 1.94], [9.4, 8.27, 9.05], [5.01, 9.67, 3.04], [0.51, 2.37, 0.04], [9.48, 4.32, 10.22], [7.59, 1.66, 8.0], [8.87, 2.8, 2.2], [7.84, 8.24, 6.84], [5.49, 2.19, 9.1], [0.15, 7.59, 6.21], [6.62, 5.81, 7.64], [5.72, 5.32, 1.17], [1.88, 7.19, 2.26], [8.48, 4.28, 7.74], [0.57, 8.86, 0.76], [0.8, 0.42, 4.72], [2.29, 1.94, 3.55], [3.75, 0.95, 7.59], [0.58, 6.3, 0.44], [0.3, 0.94, 2.09], [2.03, 9.91, 6.67], [6.25, 3.0, 1.62], [9.34, 5.15, 2.46], [2.36, 8.41, 4.75], [4.56, 1.22, 1.05], [7.27, 6.52, 2.68], [8.75, 0.66, 3.62], [6.83, 4.25, 9.59], [2.81, 7.89, 0.05], [9.78, 10.1, 7.34], [8.09, 2.39, 0.01]], "P": [[3.22, 5.42, 2.73], [2.31, 1.74, 1.31], [9.26, 9.3, 5.24], [9.72, 7.24, 2.15], [2.02, 6.22, 6.09], [5.55, 7.61, 3.78], [9.57, 2.29, 8.52]], "Ta": [[8.0, 8.9, 1.4], [2.63, 9.7, 2.34], [1.26, 3.99, 1.94], [2.93, 2.94, 9.46], [5.07, 9.1, 5.8]]}}, "density": {"method": "The volume that VASP's r²SCAN gave after the learned potential's quench.", "known_error": "Against 31 measured amorphous metals it was 3% high on average, and its root-mean-square error in a change was 9%.", "g_per_cm3": 7.95}}